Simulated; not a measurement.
{"formula": "Y4NiRh", "space_group": "C2/c", "property": "relaxed structure and formation energy", "method": {"name": "r²SCAN", "program": "dft", "known_error": "On alloys and other crystals with few anions or none in our tests, it missed measured formation enthalpies by 0.05 eV per atom and volumes by 1.5% on average. Its competing phases and elements may have used any of our builds. Put on one zero, their energies agreed within 0.13 meV per atom in nine of ten, but about one magnetic run in fifty ended in another state."}, "notes": ["A learned potential took the relaxation's first steps, and DFT finished it. No distortion of lower symmetry was looked for, except any that an order of spins or orbitals brings, so the crystal may be unstable against one.", "The hull is built from a list of measured and predicted phases of these elements, in the same method. Most of those were relaxed by a learned potential and then loosely by DFT, which in a few left the potential's cell as it was.", "In our tests the cohesive energies of 22 transition metals missed by 0.4 eV per atom on average, and a compound carries its elements' errors in proportion.", "The states at the Fermi level are averaged over about 0.1 eV.", "A label such as Y1 counts that element's sites, in the structure's order.", "The formation energy is relative to hcp Y (ferromagnetic in r²SCAN, unlike the real metal; the moments lower that metal by about 40 meV per Y atom), ferromagnetic fcc Ni and fcc Rh.", "Our list of phases has no other structure of this formula, so none was compared."], "caution": "Some of these results are doubtful; see the notes after them.", "values": {"formation_energy_eV_per_atom": -0.404, "energy_above_hull_meV_per_atom": 68, "cohesive_energy_eV_per_atom": 4.83, "band_gap_eV": 0.0, "states_at_fermi_level_per_eV_per_atom": 0.93, "unenhanced_sommerfeld_coefficient_mJ_per_K2_per_mol_of_atoms": 2.18, "density_g_per_cm3": 5.74, "volume_Å3_per_atom": 24.95, "magnetic_order": "none", "dimensions_of_bonding": 3, "is_polar": false, "nearest_neighbours_Å": {"Y–Ni": 2.73, "Y–Rh": 2.83}, "neighbours": {"Y1": "2 Rh at 2.84 and 3.03 Å, 2 Ni at 2.99 and 3.08 Å and 8 Y at 3.42 to 3.77 Å", "Y2": "2 Ni at 2.73 and 2.80 Å, 2 Rh at 2.83 and 3.16 Å and 9 Y at 3.42 to 3.77 Å", "Ni": "8 Y at 2.73 to 3.08 Å and 2 Ni at 3.16 Å", "Rh": "8 Y at 2.83 to 3.16 Å"}, "lowest_mixture_of_other_formulas": [{"formula": "Y3Rh", "space_group": "Pnma", "share_of_atoms": 0.667, "formation_energy_eV_per_atom": -0.52, "structure_is_from": "the Materials Project"}, {"formula": "YNi", "space_group": "Pnma", "share_of_atoms": 0.333, "formation_energy_eV_per_atom": -0.374, "structure_is_from": "the Materials Project"}], "energy_above_that_mixture_meV_per_atom": 68}, "structure": {"cell": {"a": 8.857, "b": 13.266, "c": 6.328, "beta": 126.37}, "sites": [["Y", "8f", 0.1371, 0.1811, 0.1098], ["Y", "8f", 0.2037, 0.4383, 0.2679], ["Ni", "4e", 0, 0.9969, 0.25], ["Rh", "4e", 0, 0.6372, 0.25]], "relaxed_in": "r²SCAN", "before_relaxation": {"source": "a calculated one from the Alexandria database", "space_group": "C2/c", "cell": {"a": 8.888, "b": 13.283, "c": 6.322, "beta": 125.83}, "sites": [["Y", "8f", 0.1353, 0.1815, 0.1087], ["Y", "8f", 0.2031, 0.439, 0.2679], ["Ni", "4e", 0, 0.9968, 0.25], ["Rh", "4e", 0, 0.638, 0.25]]}}, "notes_on_the_results": {"notes": ["In a separate calculation of its elastic constants at 0 K, a strain lowered the structure's energy, so it came out mechanically unstable. These values are for it undistorted.", "No lower state came from starting with parallel or opposed spins."]}, "run_times": {"relaxation_and_ground_state": ["The learned potential PET-OMat, first guess at the structure, which DFT may not use (12 atoms): 10 s on 4 vCPUs (AMD EPYC).", "r²SCAN single point (12 atoms, 36 k-points, spin-polarised): 37 s on 4 vCPUs (Intel Xeon).", "r²SCAN single point, 20 runs (12 atoms): from 9 s (175 k-points, light settings) to 90 s (175 k-points, spin-polarised, light settings) on 16 vCPUs, summing to 12 min.", "r²SCAN relaxation (12 atoms, 120 k-points, 5 steps): 15 s on 16 vCPUs (AMD EPYC).", "r²SCAN single point with band energies (12 atoms, 175 k-points, bands at 233 k-points): 43 s on 16 vCPUs (Intel Xeon).", "Together these used 3.6 vCPU-hours."]}}